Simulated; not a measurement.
{"formula": "Bi12SiO20", "space_group": "I23", "property": "lattice thermal conductivity", "of": {"temperature_K": 600}, "method": {"name": "the phonons' Boltzmann equation with three-phonon, four-phonon and isotope scattering, and wave-like tunnelling between branches, on forces from r²SCAN", "program": "The DFT code, phono3py 4.13 and FourPhonon 1.3, with our own scripts for the force constants", "known_error": "In our tests near 300 K, some in PBEsol, crystals that were too anharmonic for this method or had imaginary modes came out at 0.3 to 4 times the measured value."}, "notes": ["Wavevectors q are in the reciprocal axes of the conventional cell.", "The vibrations are calculated without spin–orbit coupling, which can shift them with such heavy atoms.", "The remaining notes are on the crystal's structure and ground state.", "With spin–orbit coupling a gap in r²SCAN is usually too narrow, so it needn't be nearer the real one than the gap without."], "caution": "Some of these results are doubtful; see the notes after them.", "values": {"conductivity_W_per_m_K": null}, "structure": {"cell": {"a": 10.147}, "sites": [["Bi", "24f", 0.0162, 0.1759, 0.3178], ["Si", "2a", 0, 0, 0], ["O", "8c", 0.1972, 0.1972, 0.1972], ["O", "8c", 0.4061, 0.4061, 0.4061], ["O", "24f", 0.0136, 0.3667, 0.7503]], "relaxed_in": "r²SCAN", "starting_structure": "a measured one from the Crystallography Open Database"}, "ground_state": {"method": "r²SCAN", "program": "dft", "energy_above_hull_meV_per_atom": 0, "magnetic_order": "none"}, "notes_on_the_results": {"notes": ["The conductivity isn't settled, since at 600 K the calculated widths of its phonons are on average 17.4% of their frequencies, counting none as over 100%, and we trust this perturbation theory only up to 8%. Without four-phonon scattering, whose calculated rates are unsure once they are so high, the mean width would be 9.6%. The fitted force constants give no imaginary phonon.", "The solution itself came to 0.77 W/(m K), as a mean over directions. That and the figures below may be far off, and count as no values. In our tests, crystals that were too anharmonic mostly came out at 0.4 to 0.9 times their measured conductivities, but CuI at 4 times. The force constants were fitted to the forces in 44 randomly displaced supercells, with Born charges found by perturbation theory with r²SCAN.", "The heat capacity is 2.47 MJ/(m³ K). In displacements as large as classical thermal motion's, the cubic forces are 22% of the harmonic ones. The strongest bonds set that figure, which says little of a loosely held atom. Over all the modes, most of which carry little heat, the phonons' widths are on average 17.4% of their frequencies, and would be 9.6% without four-phonon scattering. Four-phonon collisions make 40% of the scattering of those that carry the heat.", "Half of the heat is carried by phonons below 30 cm⁻¹, and nine tenths below 372, in a spectrum that reaches 844 and whose widest gap runs from 646 to 781. Half is carried by free paths of over 0.79 nm, in modes that hold 1.0% of the heat capacity. Half is carried by phonons that are faster than 1.5 km/s, and half by those that live longer than 1.0 ps. These medians follow whichever modes still carry the heat, so more scattering can raise them.", "By frequency, in steps of 100 cm⁻¹ from zero, the shares of the heat are 69, 9, 8, 4, 2 and 4%, with 3% above 600. By branch, counted from the lowest at each wavevector, the first 6 carry 13, 27, 12, 1, 1 and 2%, and the other 93 together 44%.", "These are the 8 modes with the largest shares of the heat on this mesh of 125 wavevectors, each with its number of equivalent wavevectors, its frequency, speed and lifetime, and their joint share: branch 2 at q = (1/5, 1/5, 0), ×12, 20 cm⁻¹, 1.9 km/s, 4.9 ps, 19.4%; branch 3 at q = (1/5, 1/5, 0), ×12, 30 cm⁻¹, 2.8 km/s, 1.2 ps, 9.9%; branch 1 at q = (1/5, 1/5, 0), ×12, 16 cm⁻¹, 1.6 km/s, 3.6 ps, 9.7%; branch 2 at q = (2/5, 1/5, 1/5), ×24, 29 cm⁻¹, 1.3 km/s, 1.7 ps, 4.4%; branch 2 at q = (2/5, 0, 0), ×6, 22 cm⁻¹, 1.5 km/s, 3.0 ps, 3.1%; branch 6 at q = (2/5, 0, 0), ×6, 45 cm⁻¹, 1.8 km/s, 1.3 ps, 1.9%; branch 1 at q = (2/5, 1/5, 1/5), ×24, 27 cm⁻¹, 1.2 km/s, 0.64 ps, 1.6%; branch 3 at q = (2/5, 2/5, 0), ×12, 35 cm⁻¹, 0.77 km/s, 1.5 ps, 0.6%. The modes nearest Γ also stand for the longer waves that the mesh misses, so their shares, and those of the lowest frequencies, depend on the mesh. The four-phonon rates are sampled at random, so the lifetime and share of a mode that is scattered mostly that way can be far off.", "It would be 16% higher without four-phonon scattering, the same with one isotope of each element, and the same by relaxation times. Tunnelling between modes gives 83% of it, or 0.64 W/(m K), which is left out of the shares of the heat above. Tunnelling isn't calculated again for any figure in grains, with one isotope or without four-phonon scattering. Our own correction for the longest sound waves, which phono3py's mesh samples poorly, gives 3% of the conductivity. In grains of 100 nm, whose walls scatter every phonon, it is 0.76 W/(m K), or 99% as much.", "At 600 K its phonons are strongly damped. Heat then also shifts their frequencies, which is left out, and can change the value by a third or more.", "A separate calculation of its harmonic spectrum, by frozen waves, found no imaginary mode at its own wavevectors.", "The remaining notes are on the crystal's structure and ground state.", "The ground state's band edges weren't searched for again with spin–orbit coupling, so its gap with that may be too wide.", "Without spin–orbit coupling, a wide gap in r²SCAN of an oxide of Bi is typically within about 10% of the measured edge of absorption."]}, "run_times": {"this_property": ["Drawing of randomly displaced supercells: 3 s on 4 vCPUs (AMD EPYC).", "r²SCAN single point, 48 runs: from 12 s (99 atoms, 2 k-points) to 55 s (165 atoms, 4 k-points) on 16 vCPUs (AMD EPYC), summing to 24 min.", "r²SCAN DFPT permittivity and Born charges with their ground state (33 atoms, 3×3×3 k-mesh, 3×3×3 k-mesh for the density and further k-points of its own for the field's response): 54 s on 16 vCPUs (AMD EPYC).", "phono3py and FourPhonon, phonon Boltzmann transport with three-phonon scattering and randomly sampled four-phonon processes, after a fit of force constants to given forces (33 atoms, 125 three-phonon q-points): 2.9 min on 16 vCPUs (AMD EPYC).", "Together these used 7.5 vCPU-hours."]}}